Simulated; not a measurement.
{"formula": "Y2S", "space_group": "P4/nmm", "property": "band gap", "method": {"name": "HSE06, without phonons or spin–orbit coupling", "program": "dft", "known_error": "In our tests HSE06 left no gap in two magnets that are measured to have one of about 1 eV or more."}, "notes": ["The calculation keeps the crystal's symmetry, so it could miss a gap that needs orbitals or charges to order, or atoms to pair."], "caution": "The crystal's structure or ground state is in some doubt; see the notes after the results.", "values": {"band_gap_eV": 0.0, "sizes_of_the_largest_moments_within_atomic_spheres_μB": {"Y": 0.14}}, "structure": {"origin_choice": 2, "cell": {"a": 3.895, "c": 10.13}, "sites": [["Y", "2c", 0.25, 0.25, 0.104], ["Y", "2c", 0.25, 0.25, 0.6429], ["S", "2c", 0.25, 0.25, 0.3749]], "relaxed_in": "r²SCAN+rVV10", "starting_structure": "a calculated one from the Open Quantum Materials Database"}, "ground_state": {"method": "r²SCAN+rVV10", "program": "dft", "energy_above_hull_meV_per_atom": 9, "band_gap_eV": 0.0, "magnetic_order": "antiferromagnetic"}, "notes_on_the_results": {"notes": ["The remaining notes are on the crystal's structure and ground state.", "Only some starts reach its moments, and DFT often gives such a metal moments that the real one lacks, so this one's may not be real."]}, "run_times": {"this_property": ["HSE06 single point with band energies (12 atoms, 50 k-points, bands at 10 k-points, spin-polarised): 50 s on 16 vCPUs (AMD EPYC)."]}}